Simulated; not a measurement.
{"formula": "KAl(CO3)(OH)2", "space_group": "Cmcm", "property": "quasiparticle band gap", "method": {"name": "G₀W₀ from r²SCAN, without phonons or spin–orbit coupling", "program": "dft", "known_error": "In our tests on 11 crystals to which it gave over 7 eV, G₀W₀ from r²SCAN missed the measured band gap by 0.45 eV on average and by up to 0.9, and was too wide in all five oxides and too narrow in three of four fluorides."}, "notes": ["Excitons absorb light below this gap: by some tens of meV in a covalent semiconductor, by up to several tenths of an eV in an oxide, and by 1 to 4 eV where molecular ions or separate groups, such as NO₂⁻ or VO₄³⁻, hold them.", "The DFT code gives the quasiparticle levels, and our own scripts extrapolate them in plane waves and k-points and interpolate them onto a denser mesh of k-points.", "Coordinates of k are in the reciprocal axes of the conventional cell."], "caution": "Some of these results are doubtful; see the notes after them.", "structure": {"cell": {"a": 6.272, "b": 11.956, "c": 5.641}, "sites": [["K", "4c", 0, 0.3419, 0.25], ["Al", "4a", 0, 0, 0], ["H", "8g", 0.2127, 0.5803, 0.25], ["C", "4c", 0, 0.788, 0.25], ["O", "4c", 0, 0.6819, 0.25], ["O", "8f", 0, 0.1584, 0.5505], ["O", "8g", 0.1998, 0.0131, 0.25]], "relaxed_in": "r²SCAN", "starting_structure": "a calculated one from the Materials Project"}, "values": {"band_gap_eV": 8.94, "gap_type": "direct, or nearly so", "valence_top_at": "Γ", "conduction_bottom_at": "Γ", "least_direct_gap_eV": 8.94, "numerical_error_eV": 0.1, "quasiparticle_weight_at_valence_top": 0.81, "quasiparticle_weight_at_conduction_bottom": 0.88, "gap_between_the_same_states_in_r²SCAN_eV": 5.99, "gap_between_the_same_states_with_bare_exchange_eV": 16.0}, "ground_state": {"method": "r²SCAN", "program": "dft", "energy_above_hull_meV_per_atom": 0, "band_gap_eV": 5.99, "magnetic_order": "none"}, "notes_on_the_results": {"notes": ["Other k-points, in another valley or along a flat band, lie so near an edge in energy that whether the gap is direct is too close to tell. Taken at face value, the valence band is 0.03 eV lower at a point near k = (0.25, 0, 0) than at Γ.", "On 36 k-points, with the screening and the empty bands cut off at 100 eV, G₀W₀'s gap is an unconverged 8.26 eV. Extrapolating the mesh, from 8 and 36 points, changes that by −0.01 eV. Extrapolating the basis, by runs with harder PAW files and cutoffs of up to 260 eV on a coarser mesh, and by a remainder that is fitted to higher cutoffs in small cells, changes it by +0.69 eV. The numerical error is about ±0.10 eV, mostly from the basis.", "Leaving out phonons usually makes so wide a gap wider than the real one, but G₀W₀ itself can fall short here, and the two errors then partly cancel: against measured gaps with the phonons' narrowing removed, G₀W₀ from r²SCAN was 0.3 eV too narrow in MgO and 0.9 in LiF."]}, "run_times": {"this_property": ["G₀W₀@r²SCAN quasiparticle energies with their ground state, 4 runs (20 atoms): from 10 s (4 k-points, 528 bands, 100 eV screening cutoff) to 28 s (4 k-points, 1,074 bands, 165 eV screening cutoff) on 4 vCPUs (AMD EPYC), summing to 69 s.", "G₀W₀@r²SCAN quasiparticle energies with their ground state, 2 runs (20 atoms): 14 s (36 k-points, 528 bands, 100 eV screening cutoff) and 26 s (4 k-points, 2,069 bands, 260 eV screening cutoff) on 16 vCPUs (AMD EPYC).", "r²SCAN single point with band energies (20 atoms, 48 k-points, bands at 9 k-points): 8 s on 4 vCPUs (AMD EPYC).", "Together these used 16 vCPU-minutes."]}}